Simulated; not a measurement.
{"formula": "Ni4Zn3Si", "space_group": "P4/mmm", "property": "Bader charges", "method": {"name": "r²SCAN, with Bader's analysis of the density", "program": "our DFT code", "known_error": "In our tests on over 100 crystals, our DFT code's and VASP's mean charges of an element differed by 0.01 e in the median, and by about 0.3 e at most, in perchlorates, where our DFT code's match a calculation with all the electrons."}, "notes": ["Sites are numbered by element in the order of the structure's list, and are given only where an element's atoms differ by 0.05 e or more.", "A Bader charge is not an oxidation state: in a salt it's usually smaller, and in an alloy it also counts how the atoms share the space.", "Our own script averages the atoms' charges, and gives any maximum of the density on a bond between two like atoms of a non-metal or metalloid to those atoms.", "Electrons between the atoms, as in an electride, count as an atom's unless the density has a maximum there."], "values": {"mean_charges_e": {"Ni": -0.33, "Zn": 0.24, "Si": 0.61}, "charges_of_unlike_sites_e": {"Ni1": -0.24, "Ni2": -0.42}, "mean_basin_volumes_Å3": {"Ni": 11.8, "Zn": 11.4, "Si": 9.8}}, "structure": {"cell": {"a": 2.692, "c": 12.607}, "sites": [["Ni", "2g", 0, 0, 0.1269], ["Ni", "2g", 0, 0, 0.3926], ["Zn", "1c", 0.5, 0.5, 0], ["Zn", "2h", 0.5, 0.5, 0.2541], ["Si", "1d", 0.5, 0.5, 0.5]], "relaxed_in": "r²SCAN", "starting_structure": "a calculated one from the Alexandria database"}, "ground_state": {"method": "r²SCAN", "program": "our DFT code", "energy_above_hull_meV_per_atom": 24, "magnetic_order": "none"}, "run_times": {"this_property": ["Our DFT code, r²SCAN single point with Bader charges (8 atoms, 972 k-points): 31 s on 4 vCPUs (AMD EPYC)."]}}